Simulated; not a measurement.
{"formula": "Sr4Pt3Si", "space_group": "Pmm2", "property": "electric field gradients and quadrupole couplings", "method": {"name": "r²SCAN", "program": "dft", "known_error": "These runs use's own PAW data, which differ from the ground state's."}, "notes": ["The gradients are for atoms at rest. Vzz is the tensor's principal value of largest size. A coupling is the size of eQVzz/h, for the isotope's tabulated quadrupole moment Q (Stone, IAEA, INDC(NDS)-0833, 2021). A site's number counts its element's sites in the structure's order.", "Spin–orbit coupling is left out, which can move the gradients at and beside Pt. In our tests it moved some heavy elements' by next to nothing, and Bi's in Bi₂Se₃ by over half."], "caution": "Some of these results are doubtful; see the notes after them.", "structure": {"cell": {"a": 4.374, "b": 4.508, "c": 11.187}, "sites": [["Sr", "1a", 0, 0, 0], ["Sr", "1b", 0, 0.5, 0.4918], ["Sr", "1c", 0.5, 0, 0.7032], ["Sr", "1d", 0.5, 0.5, 0.2192], ["Pt", "1a", 0, 0, 0.2793], ["Pt", "1b", 0, 0.5, 0.8104], ["Pt", "1c", 0.5, 0, 0.4272], ["Si", "1d", 0.5, 0.5, 0.8954]], "relaxed_in": "r²SCAN", "starting_structure": "a calculated one from the Alexandria database"}, "values": {"sites": {"Sr1": {"Vzz_1e21_V_per_m2": -3.76, "asymmetry": 0.99, "isotope": "87Sr", "quadrupole_coupling_size_MHz": 27.7, "highest_NQR_line_MHz": 4.23}, "Sr2": {"Vzz_1e21_V_per_m2": -5.43, "asymmetry": 0.57, "isotope": "87Sr", "quadrupole_coupling_size_MHz": 40.0, "highest_NQR_line_MHz": 6.49}, "Sr3": {"Vzz_1e21_V_per_m2": 6.12, "asymmetry": 0.15, "isotope": "87Sr", "quadrupole_coupling_size_MHz": 45.1, "highest_NQR_line_MHz": 7.51}, "Sr4": {"Vzz_1e21_V_per_m2": -5.34, "asymmetry": 0.76, "isotope": "87Sr", "quadrupole_coupling_size_MHz": 39.4, "highest_NQR_line_MHz": 6.25}, "Pt1": {"Vzz_1e21_V_per_m2": 19.5, "asymmetry": 0.18, "Vzz_axis": "along b"}, "Pt2": {"Vzz_1e21_V_per_m2": -37.7, "asymmetry": 0.03, "Vzz_axis": "along a"}, "Pt3": {"Vzz_1e21_V_per_m2": 19.4, "asymmetry": 0.39, "Vzz_axis": "along b"}, "Si": {"Vzz_1e21_V_per_m2": -1.47, "asymmetry": 0.05}}}, "ground_state": {"method": "r²SCAN", "program": "dft", "energy_above_hull_meV_per_atom": 92, "magnetic_order": "none"}, "notes_on_the_results": {"notes": ["By Löwdin's projections in the DFT code, Pt1's d orbitals hold 9.19 electrons, and dxy + dx²−y² − (dxz + dyz)/2 − dz² is −0.03, with z along the axis of Vzz; Pt2's d orbitals hold 9.09 electrons, and dxy + dx²−y² − (dxz + dyz)/2 − dz² is +0.21, with z along the axis of Vzz; Pt3's d orbitals hold 9.19 electrons, and dxy + dx²−y² − (dxz + dyz)/2 − dz² is −0.02, with z along the axis of Vzz. These counts move charge from anions to cations, so they compare only between sites with like neighbours, and to about 0.03 electron. A positive imbalance makes Vzz more positive, but uneven p orbitals, which aren't counted, often outweigh it.", "The gradient at Pt1, Pt2 and Pt3 is what is left of large parts that cancel.", "At Sr1, Sr2, Sr3, Sr4 and Si, a coarser mesh of k-points may change the gradient by up to a quarter, or by 0.04 × 10²¹ V/m² where it is small.", "We haven't compared a gradient at Pt1, Pt2 and Pt3 with measurement, so the known error doesn't cover it.", "Where the asymmetry is near 1, Vzz's sign and axis say little."]}, "run_times": {"this_property": ["r²SCAN single point with electric field gradients (8 atoms, 1,800 k-points): 3.4 min on 4 vCPUs (Intel Xeon).", "r²SCAN single point with electric field gradients on a coarser k-mesh as a check (8 atoms, 800 k-points): 48 s on 4 vCPUs (Intel Xeon).", "r²SCAN single point (8 atoms, 384 k-points): 40 s on 4 vCPUs (AMD EPYC).", "Together these used 19 vCPU-minutes."]}}